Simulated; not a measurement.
{"formula": "Co3PdPt4", "space_group": "Cmmm", "property": "magnetic ground state among collinear orders", "method": {"name": "r²SCAN", "program": "dft", "known_error": "On metals of V to Ni other than oxides and halides in our tests, it told rightly whether a magnet has a net moment or is an antiferromagnet in 82 of 96, made strong magnets' net moments 14% too large on average, and gave moments to 13 of 22 that have no magnetic order. Its competing phases and elements may have used any of our builds. Put on one zero, their energies agreed within 0.13 meV per atom in nine of ten, but about one magnetic run in fifty ended in another state."}, "notes": ["The moments are spins alone, and a site's is that within a sphere whose radius is about 0.4 of its atom's shortest bond.", "A label such as Co1 counts that element's sites, in the structure's order.", "The values with spin–orbit coupling rest on a further run, with no atom moved and the spins started along c. All the others leave it out.", "Moments that are too large can reverse the polarisation's sign, as they do in iron.", "r²SCAN puts the magnetic metals Cr, Fe and Co too low in energy beside many of their compounds, so one that has been made can seem unstable, most of all where that element is among its competing phases.", "In our tests r²SCAN made most magnetic metals' net moments too large, a few by over half. A weak moment can be several times too large, and even a large one may not be real."], "caution": "Some of these results are doubtful; see the notes after them.", "values": {"magnetic_order": "ferromagnetic", "kind_of_order_is_decided_in_this_method": true, "net_moment_μB_per_formula_unit": 8.08, "magnetisation_T": 0.85, "site_moments_μB": {"Co1": 2.22, "Co2": 2.23, "Pd": 0.33, "Pt1": 0.36, "Pt2": 0.38}, "spin_polarisation_at_fermi_level_percent": -46, "with_spin_orbit": {"sizes_of_spin_moments_μB": {"Co": 2.22, "Pd": 0.33, "Pt": 0.37}, "net_spin_moment_μB_per_formula_unit": 8.07}, "without_it_on_the_same_k_points": {"sizes_of_spin_moments_μB": {"Co": 2.24, "Pd": 0.35, "Pt": 0.38}, "net_spin_moment_μB_per_formula_unit": 8.18}, "list_of_orders": [{"order": "parallel spins", "energy_meV_per_magnetic_atom": 0}, {"order": "spins opposed in none of the Co1–Co2 pairs at 2.70 Å, half of the Co2–Co2 pairs at 3.80 Å and none of the Co1–Co1 pairs at 3.81 Å", "energy_meV_per_magnetic_atom": 5.7}, {"order": "spins opposed in half of the Co1–Co2 pairs at 2.70 Å, half of the Co2–Co2 pairs at 3.80 Å and all of the Co1–Co1 pairs at 3.81 Å", "energy_meV_per_magnetic_atom": 30}, {"order": "spins opposed in all of the Co1–Co2 pairs at 2.70 Å, half of the Co2–Co2 pairs at 3.80 Å and none of the Co1–Co1 pairs at 3.81 Å", "energy_meV_per_magnetic_atom": 66}]}, "structure": {"cell": {"a": 7.576, "b": 7.731, "c": 3.806}, "sites": [["Co", "2a", 0, 0, 0], ["Co", "4j", 0, 0.2485, 0.5], ["Pd", "2b", 0.5, 0, 0], ["Pt", "4e", 0.25, 0.25, 0], ["Pt", "4h", 0.2379, 0, 0.5]], "relaxed_in": "r²SCAN", "starting_structure": "a calculated one from the Open Quantum Materials Database"}, "ground_state": {"method": "r²SCAN", "program": "dft", "energy_above_hull_meV_per_atom": 19}, "notes_on_the_results": {"notes": ["By their coarse meshes of k-points, the list's energies can be several meV off.", "The polarisation is averaged over about 0.1 eV, and is negative since it favours the minority spin.", "This is the lowest state found from 15 collinear starts. The list's distances and energies, per Co, are from rougher runs with fewer k-points, on the structure relaxed from parallel spins. With the two compared states relaxed and with the full k-points, the best other state lies 8.4 meV per Co higher. The list leaves out further states, from +36 up."]}}